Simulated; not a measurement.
{"formula": "Sr4CaMg2", "space_group": "R-3m", "property": "relaxed structure and formation energy", "method": {"name": "r²SCAN", "program": "dft", "known_error": "On alloys and other crystals with few anions or none in our tests, it missed measured formation enthalpies by 0.05 eV per atom and volumes by 1.5% on average. Its competing phases and elements may have used any of our builds. Put on one zero, their energies agreed within 0.13 meV per atom in nine of ten, but about one magnetic run in fifty ended in another state."}, "notes": ["A learned potential took the relaxation's first steps, and DFT finished it. No distortion of lower symmetry was looked for, except any that an order of spins or orbitals brings, so the crystal may be unstable against one.", "The hull is built from a list of measured and predicted phases of these elements, in the same method. Most of those were relaxed by a learned potential and then loosely by DFT, which in a few left the potential's cell as it was.", "The states at the Fermi level are averaged over about 0.1 eV.", "A label such as Sr1 counts that element's sites, in the structure's order.", "The formation energy is relative to fcc Sr (ferromagnetic in r²SCAN, unlike the real metal; the moments lower that metal by about 8 meV per Sr atom), fcc Ca and hcp Mg.", "Our list of phases has no other structure of this formula, so none was compared."], "structure": {"cell": {"a": 6.202, "c": 27.063}, "sites": [["Sr", "6c", 0, 0, 0.1419], ["Sr", "6c", 0, 0, 0.4084], ["Ca", "3a", 0, 0, 0], ["Mg", "6c", 0, 0, 0.2741]], "relaxed_in": "r²SCAN", "before_relaxation": {"source": "a calculated one from the Alexandria database", "space_group": "R-3m", "cell": {"a": 6.198, "c": 26.685}, "sites": [["Sr", "6c", 0, 0, 0.1428], ["Sr", "6c", 0, 0, 0.4109], ["Ca", "3a", 0, 0, 0], ["Mg", "6c", 0, 0, 0.2761]]}}, "values": {"formation_energy_eV_per_atom": 0.028, "energy_above_hull_meV_per_atom": 84, "cohesive_energy_eV_per_atom": 1.78, "band_gap_eV": 0.0, "states_at_fermi_level_per_eV_per_atom": 1.13, "unenhanced_sommerfeld_coefficient_mJ_per_K2_per_mol_of_atoms": 2.65, "density_g_per_cm3": 2.43, "volume_Å3_per_atom": 42.93, "magnetic_order": "none", "dimensions_of_bonding": 3, "is_polar": false, "nearest_neighbours_Å": {"Sr–Mg": 3.58, "Sr–Ca": 3.84}, "neighbours": {"Sr1": "4 Mg (1 at 3.58 and 3 at 4.22 Å), 6 Sr (3 at 3.82 and 3 at 4.01 Å) and 1 Ca at 3.84 Å", "Sr2": "4 Mg (3 at 3.61 and 1 at 3.63 Å), 3 Sr at 4.01 Å and 3 Ca at 4.12 Å", "Ca": "8 Sr (2 at 3.84 and 6 at 4.12 Å) and 6 Mg at 3.92 Å", "Mg": "8 Sr (5 at 3.58 to 3.63 and 3 at 4.22 Å) and 3 Ca at 3.92 Å"}, "lowest_mixture_of_other_formulas": [{"formula": "Sr", "share_of_atoms": 0.571}, {"formula": "CaMg2", "space_group": "P6_3/mmc", "share_of_atoms": 0.429, "formation_energy_eV_per_atom": -0.131, "structure_is_from": "the Materials Project"}], "energy_above_that_mixture_meV_per_atom": 84}, "notes_on_the_results": {"notes": ["No moments survive from a start with parallel spins."]}, "run_times": {"relaxation_and_ground_state": ["The learned potential PET-MAD, first guess at the structure, which DFT may not use (7 atoms): 14 s on 4 vCPUs (AMD EPYC).", "r²SCAN single point, 3 runs (7 atoms): from 8 s (108 k-points, light settings) to 23 s (32 k-points, spin-polarised) on 4 vCPUs (AMD EPYC), summing to 45 s.", "r²SCAN relaxation, 2 runs (7 atoms, 5 steps): 7 s (320 k-points) and 11 s (196 k-points) on 16 vCPUs (AMD EPYC).", "r²SCAN single point with band energies (7 atoms, 196 k-points, bands at 98 k-points): 8 s on 16 vCPUs (AMD EPYC).", "Together these used 11 vCPU-minutes."]}}